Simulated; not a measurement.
{"formula": "SrSiTeO6", "space_group": "P312", "property": "orbital make-up of the electronic states", "method": {"name": "r²SCAN, with Löwdin's projections of the states", "program": "our DFT code", "known_error": "In our tests on 61 crystals, our DFT code and VASP agreed within 0.05 eV on a centre and 1 point on a share nine times in ten, but another choice of orbitals often changes a share by 10 to 60% of itself, and typically moves a centre by 0.1 eV, or by 0.3 for an early metal's d and 0.7 for a metal's p."}, "notes": ["Our DFT code projects the states on free atoms' orbitals, made orthogonal by Löwdin's method, and our own script averages over energy, so counts and shares are approximate.", "A shell's centre is the mean energy of the middle 80% of its filled states, over all its element's atoms, and its marks are the means around their 10% and 90% points. Its count includes its share of the bonds, so a formally empty shell has one too.", "What a shell has below the lowest energy that is counted, as in the 2s bands of N, O and F, is left out, so its count can be short.", "Energies are from the valence-band top, and states are counted down to −12 eV, or −17 for Te 5s. A shell may have gaps between its marks, so its centre is a mean and needn't be a level. Weight in a distant band can pull a mark far out, and the centre too.", "The shares of the highest filled and the lowest empty state are means over any states that are degenerate with them. Those within 0.3 eV can differ, since a flatter band nearby can outweigh that state.", "The rest of the states lies in shells that aren't named, such as most elements' outer s, or in no orbital, as between the atoms. Most metals' empty p shells aren't projected on, so their neighbours' counts and shares take in part of that weight.", "The empty d shell of Sr is projected on for the shares, and not for the counts.", "The d shell of Sr is wide enough to take in part of the neighbours' states, so its weight in the filled states can be too high.", "These states are calculated without spin–orbit coupling, which would split Te 5p.", "The remaining notes are on the crystal's structure and ground state.", "The gap in r²SCAN is typically 20 to 30% too narrow, by our tests."], "values": {"filled_shells": {"Si 3p": {"electrons_per_atom": 0.8, "centre_eV": -4.22, "lower_mark_eV": -5.9, "upper_mark_eV": -2.6}, "Te 5s": {"electrons_per_atom": 0.7, "centre_eV": -9.09, "lower_mark_eV": -9.8, "upper_mark_eV": -7.2}, "Te 5p": {"electrons_per_atom": 1.3, "centre_eV": -4.87, "lower_mark_eV": -5.9, "upper_mark_eV": -2.6}, "O 2p": {"electrons_per_atom": 5.1, "centre_eV": -2.04, "lower_mark_eV": -5.5, "upper_mark_eV": -0.2}}, "shares_within_0.3_eV_of_the_valence_band_top_percent": {"O 2p": 97, "Sr 4d": 1, "the rest": 2}, "shares_within_0.3_eV_of_the_conduction_band_bottom_percent": {"O 2p": 38, "Te 5s": 29, "the rest": 33}, "shares_of_the_highest_filled_state_percent": {"O 2p": 98, "the rest": 2}, "shares_of_the_lowest_empty_state_percent": {"O 2p": 34, "Te 5s": 27, "the rest": 39}}, "structure": {"cell": {"a": 4.952, "c": 5.44}, "sites": [["Sr", "1a", 0, 0, 0], ["Si", "1d", "1/3", "2/3", 0.5], ["Te", "1f", "2/3", "1/3", 0.5], ["O", "6l", 0.0187, 0.3912, 0.6915]], "relaxed_in": "r²SCAN", "starting_structure": "a calculated one, made by putting other elements into a structure from the Materials Project or the Crystallography Open Database and relaxing it with the learned potential PET-OMat"}, "ground_state": {"method": "r²SCAN", "program": "our DFT code", "energy_above_hull_meV_per_atom": 9, "magnetic_order": "none"}, "run_times": {"this_property": ["Our DFT code, r²SCAN single point with density of states, 2 runs (9 atoms, 180 k-points, 1,690-point k-mesh for the density of states): 12 to 13 s each on 16 vCPUs (AMD EPYC).", "Of these, the runs added for the analysis of the shells (methods run: r²SCAN) used 3.2 vCPU-minutes.", "Of these, the runs added for the analysis of the band edges (methods run: r²SCAN) used 3.5 vCPU-minutes.", "A calculation may also rest on runs that weren't added for it."]}}